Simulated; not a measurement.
{"series": "Guests on Si's site in RuSi (P2_13)", "what_changes": "the guest", "about": "These values are gathered from the members' own records, and the series may have further members that aren't given here. A pair of members is compared in the methods that have both. The methods disagree on it if two put it in opposite orders, each by more than any stated margin, and it's otherwise too close to tell if one is within that margin. Signs are counted likewise. A percentage is null where the mean size is within the margin. Agreement between methods doesn't show that they're right.", "quantities": [{"quantity": "the donor level, at which it stops being positive, in eV below the conduction-band bottom", "methods_and_checks": ["Each member is one guest atom in a supercell at one k-point, corrected for the cell's size, and usually by a larger cell in r²SCAN, which in narrow gaps has four. With VASP its structures were searched for in PBEsol and relaxed in r²SCAN, with rVV10 where that is named. The hybrids HSE06 and DD-RSH-CAM, in our DFT code, start mainly from those and from each other's, and r²SCAN's levels are set against HSE06's band edges, so the three aren't independent. Spin–orbit coupling is left out. Where an element has several sites, members may be on different ones. A value that isn't settled is left out, and the members' own records have further doubts. On 104 measured levels r²SCAN was 14% of the gap off on average, which passed our mark. It missed on 3d metals on a site and in Ge. On 105 measured levels HSE06 was 13% of the gap off on average, which passed our mark. It missed on 3d metals on a site, on interstitials and in Ge. On 98 measured levels DD-RSH-CAM was 16% of the gap off on average, which passed our mark. It missed on 3d metals on a site, on interstitials, in Ge, on single acceptors, on interstitial hydrogen and on 3d metals. The tests of the method as it's run here weren't blind: the calculation, and our rules for which values count, were refined after results on those cases had been seen, though nothing was fitted to them. In earlier blind tests against measurement, all three passed our mark on hydrogen and missed it on single donors, and r²SCAN passed it on 3d metals and missed it on single acceptors. A level in the gap is never negative, so the tally of signs says nothing here."], "members": [{"member": "H", "note": "None is counted, though there may be one, in r²SCAN. It isn't settled in HSE06 and DD-RSH-CAM."}, {"member": "B", "note": "None was found in each method."}, {"member": "C", "note": "None was found in each method."}, {"member": "O", "note": "None is counted, though there may be one, in each method."}, {"member": "F", "note": "It is (+1/−1) in HSE06.", "r²SCAN": 0.29, "HSE06": 0.45, "DD-RSH-CAM": 0.31}, {"member": "P", "note": "A hydrogen-like model gives it in r²SCAN. A spread carrier makes it less sure in HSE06 and DD-RSH-CAM.", "r²SCAN": 0.01, "HSE06": 0.23, "DD-RSH-CAM": 0.16}, {"member": "S", "note": "A hydrogen-like model gives it in r²SCAN. It isn't settled in HSE06 and DD-RSH-CAM.", "r²SCAN": 0.01}, {"member": "Cl", "note": "A spread carrier makes it less sure in HSE06 and DD-RSH-CAM.", "r²SCAN": 0.07, "HSE06": 0.28, "DD-RSH-CAM": 0.19}, {"member": "Ge", "note": "None was found in each method."}, {"member": "As", "note": "A hydrogen-like model gives it in r²SCAN. A spread carrier makes it less sure in HSE06 and DD-RSH-CAM.", "r²SCAN": 0.01, "HSE06": 0.25, "DD-RSH-CAM": 0.17}, {"member": "Se", "note": "A hydrogen-like model gives it in r²SCAN. It isn't settled in HSE06 and DD-RSH-CAM.", "r²SCAN": 0.01}, {"member": "Br", "note": "It is probably shallower than is given in r²SCAN. A spread carrier makes it less sure in HSE06 and DD-RSH-CAM.", "r²SCAN": 0.09, "HSE06": 0.32, "DD-RSH-CAM": 0.21}, {"member": "Sn", "note": "None is counted, though there may be one, in each method."}, {"member": "Sb", "note": "It is probably shallower than is given in r²SCAN. A spread carrier makes it less sure in HSE06 and DD-RSH-CAM.", "r²SCAN": 0.1, "HSE06": 0.33, "DD-RSH-CAM": 0.23}, {"member": "Te", "note": "It is probably shallower than is given in r²SCAN. A spread carrier makes it less sure in HSE06 and DD-RSH-CAM.", "r²SCAN": 0.05, "HSE06": 0.24, "DD-RSH-CAM": 0.14}, {"member": "I", "note": "None is counted, though there may be one, in r²SCAN. It isn't settled in HSE06 and DD-RSH-CAM."}], "agreement": {"margin": 0.05, "all methods": {"on_each_member's_sign": {"agree": 4, "disagree": 0, "too_close_to_tell": 3}, "on_each_pair's_order": {"agree": 8, "disagree": 0, "too_close_to_tell": 13}}, "HSE06 against r²SCAN": {"on_each_member's_sign": {"agree": 4, "disagree": 0, "too_close_to_tell": 3}, "on_each_pair's_order": {"agree": 10, "disagree": 0, "too_close_to_tell": 11}, "mean_difference": 0.211, "mean_absolute_difference_as_percent_of_the_mean_size": 238.7, "mean_absolute_difference_in_changes_between_members_as_percent_of_their_mean_size": 32.1}, "DD-RSH-CAM against r²SCAN": {"on_each_member's_sign": {"agree": 4, "disagree": 0, "too_close_to_tell": 3}, "on_each_pair's_order": {"agree": 8, "disagree": 0, "too_close_to_tell": 13}, "mean_difference": 0.113, "mean_absolute_difference_as_percent_of_the_mean_size": 127.4, "mean_absolute_difference_in_changes_between_members_as_percent_of_their_mean_size": 51.9}}}, {"quantity": "the acceptor level, at which it turns negative, in eV above the valence-band top", "methods_and_checks": ["Each member is one guest atom in a supercell at one k-point, corrected for the cell's size, and usually by a larger cell in r²SCAN, which in narrow gaps has four. With VASP its structures were searched for in PBEsol and relaxed in r²SCAN, with rVV10 where that is named. The hybrids HSE06 and DD-RSH-CAM, in our DFT code, start mainly from those and from each other's, and r²SCAN's levels are set against HSE06's band edges, so the three aren't independent. Spin–orbit coupling is left out. Where an element has several sites, members may be on different ones. A value that isn't settled is left out, and the members' own records have further doubts. On 104 measured levels r²SCAN was 14% of the gap off on average, which passed our mark. It missed on 3d metals on a site and in Ge. On 105 measured levels HSE06 was 13% of the gap off on average, which passed our mark. It missed on 3d metals on a site, on interstitials and in Ge. On 98 measured levels DD-RSH-CAM was 16% of the gap off on average, which passed our mark. It missed on 3d metals on a site, on interstitials, in Ge, on single acceptors, on interstitial hydrogen and on 3d metals. The tests of the method as it's run here weren't blind: the calculation, and our rules for which values count, were refined after results on those cases had been seen, though nothing was fitted to them. In earlier blind tests against measurement, all three passed our mark on hydrogen and missed it on single donors, and r²SCAN passed it on 3d metals and missed it on single acceptors. A level in the gap is never negative, so the tally of signs says nothing here."], "members": [{"member": "H", "note": "None is counted, though there may be one, in r²SCAN. It isn't settled in HSE06 and DD-RSH-CAM."}, {"member": "B", "note": "A hydrogen-like model gives it in each method.", "r²SCAN": 0.01, "HSE06": 0.0, "DD-RSH-CAM": 0.0}, {"member": "C", "note": "None was found in each method."}, {"member": "O", "note": "None is counted, though there may be one, in each method."}, {"member": "F", "note": "It is (+1/−1) in HSE06.", "r²SCAN": 0.46, "HSE06": 0.29, "DD-RSH-CAM": 0.17}, {"member": "P", "note": "None is counted, though there may be one, in each method."}, {"member": "S", "note": "None is counted, though there may be one, in each method."}, {"member": "Cl", "note": "None is counted, though there may be one, in each method."}, {"member": "Ge", "note": "None was found in each method."}, {"member": "As", "note": "None is counted, though there may be one, in each method."}, {"member": "Se", "note": "None is counted, though there may be one, in each method."}, {"member": "Br", "note": "None is counted, though there may be one, in each method."}, {"member": "Sn", "note": "A spread carrier makes it less sure in HSE06 and DD-RSH-CAM. None is counted, though there may be one, in r²SCAN.", "HSE06": 0.48, "DD-RSH-CAM": 0.31}, {"member": "Sb", "note": "None is counted, though there may be one, in each method."}, {"member": "Te", "note": "None is counted, though there may be one, in each method."}, {"member": "I", "note": "None is counted, though there may be one, in each method."}], "agreement": {"margin": 0.05, "all methods": {"on_each_member's_sign": {"agree": 2, "disagree": 0, "too_close_to_tell": 1}, "on_each_pair's_order": {"agree": 3, "disagree": 0}}, "DD-RSH-CAM against HSE06": {"on_each_member's_sign": {"agree": 2, "disagree": 0, "too_close_to_tell": 1}, "on_each_pair's_order": {"agree": 3, "disagree": 0}, "mean_difference": -0.0967, "mean_absolute_difference_as_percent_of_the_mean_size": 37.7, "mean_absolute_difference_in_changes_between_members_as_percent_of_their_mean_size": 35.4}, "r²SCAN against HSE06": {"on_each_member's_sign": {"agree": 1, "disagree": 0, "too_close_to_tell": 1}, "on_each_pair's_order": {"agree": 1, "disagree": 0}, "mean_difference": 0.09, "mean_absolute_difference_as_percent_of_the_mean_size": 62.1, "mean_absolute_difference_in_changes_between_members_as_percent_of_their_mean_size": 55.2}}}, {"quantity": "formation energy from the elements at 0 K, with the Fermi level in mid-gap, in eV", "methods_and_checks": ["The guest comes from its element at 0 K, and any atom that it replaces returns to its own, so no compound limits their chemical potentials. The Fermi level is in the middle of HSE06's gap, and each method has its own lowest charge there. The elements have r²SCAN's structures and magnetic orders in each method, but for weak moments and moves worth under 0.05 eV, and any change that r²SCAN found in a larger supercell is added in each. Unless it's noted otherwise, the r²SCAN and rev-vdW-DF2 values are VASP's, shifted by our DFT code's difference from it on single points in r²SCAN. The HSE06 value comes from the same code and supercells as its levels, with no dispersion forces. The rev-vdW-DF2 value comes from single points in VASP on r²SCAN's structures and spins, at each charge within 0.5 eV of the lowest in r²SCAN. HSE06's and rev-vdW-DF2's formation energies haven't been checked against measurements."], "members": [{"member": "H", "r²SCAN": 2.64, "rev-vdW-DF2": 2.55}, {"member": "B", "r²SCAN": 1.8, "HSE06": 1.93, "rev-vdW-DF2": 1.61}, {"member": "C", "r²SCAN": 3.87, "HSE06": 4.4, "rev-vdW-DF2": 3.57}, {"member": "O", "r²SCAN": 1.47, "HSE06": 2.4, "rev-vdW-DF2": 1.25}, {"member": "F", "note": "The charge in mid-gap is +1 in r²SCAN, −1 in HSE06, +1 in rev-vdW-DF2.", "r²SCAN": 1.69, "HSE06": 2.81, "rev-vdW-DF2": 1.7}, {"member": "P", "r²SCAN": 0.44, "HSE06": 0.59, "rev-vdW-DF2": 0.4}, {"member": "S", "r²SCAN": 1.97, "HSE06": 2.41, "rev-vdW-DF2": 1.79}, {"member": "Cl", "r²SCAN": 4.17, "HSE06": 4.87, "rev-vdW-DF2": 3.77}, {"member": "Ge", "r²SCAN": 0.89, "HSE06": 0.85, "rev-vdW-DF2": 0.84}, {"member": "As", "r²SCAN": 1.3, "HSE06": 1.36, "rev-vdW-DF2": 1.25}, {"member": "Se", "r²SCAN": 2.59, "HSE06": 2.83, "rev-vdW-DF2": 2.46}, {"member": "Br", "r²SCAN": 5.3, "HSE06": 5.73, "rev-vdW-DF2": 4.89}, {"member": "Sn", "r²SCAN": 2.14, "HSE06": 2.07, "rev-vdW-DF2": 2.08}, {"member": "Sb", "r²SCAN": 2.34, "HSE06": 2.31, "rev-vdW-DF2": 2.41}, {"member": "Te", "note": "The charge in mid-gap is +2 in r²SCAN, +1 in HSE06, +2 in rev-vdW-DF2.", "r²SCAN": 3.32, "HSE06": 3.33, "rev-vdW-DF2": 3.29}, {"member": "I", "r²SCAN": 6.03, "HSE06": 6.18, "rev-vdW-DF2": 5.72}], "agreement": {"margin": 0.1, "all methods": {"on_each_member's_sign": {"agree": 16, "disagree": 0}, "on_each_pair's_order": {"agree": 106, "disagree": 7, "too_close_to_tell": 7}}, "rev-vdW-DF2 against r²SCAN": {"on_each_member's_sign": {"agree": 16, "disagree": 0}, "on_each_pair's_order": {"agree": 115, "disagree": 0, "too_close_to_tell": 5}, "mean_difference": -0.149, "mean_absolute_difference_as_percent_of_the_mean_size": 6.1, "mean_absolute_difference_in_changes_between_members_as_percent_of_their_mean_size": 9.5}, "HSE06 against r²SCAN": {"on_each_member's_sign": {"agree": 15, "disagree": 0}, "on_each_pair's_order": {"agree": 94, "disagree": 7, "too_close_to_tell": 4}, "mean_difference": 0.317, "mean_absolute_difference_as_percent_of_the_mean_size": 12.8, "mean_absolute_difference_in_changes_between_members_as_percent_of_their_mean_size": 22.5}}}, {"quantity": "its charge with the Fermi level in mid-gap", "methods_and_checks": ["Each member is one guest atom in a supercell at one k-point, corrected for the cell's size, and usually by a larger cell in r²SCAN, which in narrow gaps has four. With VASP its structures were searched for in PBEsol and relaxed in r²SCAN, with rVV10 where that is named. The hybrids HSE06 and DD-RSH-CAM, in our DFT code, start mainly from those and from each other's, and r²SCAN's levels are set against HSE06's band edges, so the three aren't independent. Spin–orbit coupling is left out. Where an element has several sites, members may be on different ones. A value that isn't settled is left out, and the members' own records have further doubts. On 104 measured levels r²SCAN was 14% of the gap off on average, which passed our mark. It missed on 3d metals on a site and in Ge. On 105 measured levels HSE06 was 13% of the gap off on average, which passed our mark. It missed on 3d metals on a site, on interstitials and in Ge. On 98 measured levels DD-RSH-CAM was 16% of the gap off on average, which passed our mark. It missed on 3d metals on a site, on interstitials, in Ge, on single acceptors, on interstitial hydrogen and on 3d metals. The tests of the method as it's run here weren't blind: the calculation, and our rules for which values count, were refined after results on those cases had been seen, though nothing was fitted to them. In earlier blind tests against measurement, all three passed our mark on hydrogen and missed it on single donors, and r²SCAN passed it on 3d metals and missed it on single acceptors. In the tallies, a charge of 0 or two equal charges count as too close to tell."], "members": [{"member": "H", "r²SCAN": -2.0}, {"member": "B", "r²SCAN": -1.0, "HSE06": -1.0, "DD-RSH-CAM": -1.0}, {"member": "C", "r²SCAN": 0.0, "HSE06": 0.0, "DD-RSH-CAM": 0.0}, {"member": "O", "r²SCAN": 0.0, "HSE06": 0.0, "DD-RSH-CAM": 0.0}, {"member": "F", "r²SCAN": 1.0, "HSE06": -1.0, "DD-RSH-CAM": -1.0}, {"member": "P", "r²SCAN": 1.0, "HSE06": 1.0, "DD-RSH-CAM": 1.0}, {"member": "S", "r²SCAN": 2.0, "HSE06": 2.0}, {"member": "Cl", "r²SCAN": 1.0, "HSE06": 1.0, "DD-RSH-CAM": 1.0}, {"member": "Ge", "r²SCAN": 0.0, "HSE06": 0.0, "DD-RSH-CAM": 0.0}, {"member": "As", "r²SCAN": 1.0, "HSE06": 1.0, "DD-RSH-CAM": 1.0}, {"member": "Se", "r²SCAN": 2.0, "HSE06": 2.0}, {"member": "Br", "r²SCAN": 1.0, "HSE06": 1.0, "DD-RSH-CAM": 1.0}, {"member": "Sn", "r²SCAN": 0.0, "HSE06": 0.0, "DD-RSH-CAM": 0.0}, {"member": "Sb", "r²SCAN": 1.0, "HSE06": 1.0, "DD-RSH-CAM": 1.0}, {"member": "Te", "r²SCAN": 2.0, "HSE06": 1.0, "DD-RSH-CAM": 1.0}, {"member": "I", "r²SCAN": 2.0, "HSE06": 2.0}], "agreement": {"all methods": {"on_each_member's_sign": {"agree": 10, "disagree": 1, "too_close_to_tell": 4}, "on_each_pair's_order": {"agree": 68, "disagree": 4, "too_close_to_tell": 33}}, "HSE06 against r²SCAN": {"on_each_member's_sign": {"agree": 10, "disagree": 1, "too_close_to_tell": 4}, "on_each_pair's_order": {"agree": 68, "disagree": 4, "too_close_to_tell": 33}, "mean_difference": -0.2, "mean_absolute_difference_as_percent_of_the_mean_size": 20.0, "mean_absolute_difference_in_changes_between_members_as_percent_of_their_mean_size": 37.0}, "DD-RSH-CAM against r²SCAN": {"on_each_member's_sign": {"agree": 7, "disagree": 1, "too_close_to_tell": 4}, "on_each_pair's_order": {"agree": 35, "disagree": 4, "too_close_to_tell": 27}, "mean_difference": -0.25, "mean_absolute_difference_as_percent_of_the_mean_size": 33.3, "mean_absolute_difference_in_changes_between_members_as_percent_of_their_mean_size": 54.4}}}, {"quantity": "the distance from the guest to its nearest atom at that charge, in Å", "methods_and_checks": ["It is VASP's, in the first supercell, after a search in PBEsol, and wasn't checked against measurement. Each functional relaxes from the last one's structure, and stops once it's predicted to gain under 8 meV more (16 in r²SCAN, after its first step), so distances may be a few hundredths of an Å off its own minimum, or still the last one's."], "members": [{"member": "H", "r²SCAN": 1.83}, {"member": "B", "r²SCAN": 2.23}, {"member": "C", "r²SCAN": 2.1}, {"member": "O", "r²SCAN": 2.01}, {"member": "F", "r²SCAN": 2.19}, {"member": "P", "r²SCAN": 2.33}, {"member": "S", "r²SCAN": 2.29}, {"member": "Cl", "r²SCAN": 2.28}, {"member": "Ge", "r²SCAN": 2.42}, {"member": "As", "r²SCAN": 2.4}, {"member": "Se", "r²SCAN": 2.39}, {"member": "Br", "r²SCAN": 2.39}, {"member": "Sn", "r²SCAN": 2.52}, {"member": "Sb", "r²SCAN": 2.5}, {"member": "Te", "r²SCAN": 2.48}, {"member": "I", "r²SCAN": 2.49}]}]}